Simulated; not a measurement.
{"formula": "Ag2HgSiTeS3", "space_group": "Cm", "property": "Seebeck coefficient against doping and temperature", "of": {"carriers": "holes"}, "method": {"name": "Boltzmann equation at a constant relaxation time, on HSE06's bands with spin–orbit coupling, as our own script fitted them to its levels and r²SCAN's", "program": "The DFT code and BoltzTraP2 26.3.1", "known_error": "In our tests on 16 doped crystals with gaps under 1 eV in r²SCAN, it missed 66 measured coefficients by 20 μV/K in the median, and nine in ten by under 70."}, "notes": ["BoltzTraP2 interpolated the bands from 378 k-points that symmetry leaves distinct, and misses further points near the edges by about 1 meV.", "Each mass is that of one parabolic band with as many holes and the same conductivity or Seebeck coefficient.", "The values without an axis are for grains of all orientations side by side. In so low a symmetry the axes are the conductivity's principal ones, which are found anew at each doping and temperature.", "While one sign of carrier conducts, the coefficient depends on how the relaxation time changes with energy, and not on its length. The second set of values has scattering in proportion to the density of states, which in doped crystals missed measurements by more, nearly always falling short, and sometimes had the wrong sign.", "The highest power factor is sought among the dopings of 10¹⁷ to 10²¹ per cm³ that give the coefficient the carriers' own sign, and leave the Fermi level within 0.5 eV of the gap.", "Doping only moves the Fermi level in the static crystal's bands, which is crude at 10²¹ per cm³. Phonon drag and polarons are left out, and whether the crystal can be so doped or so heated isn't calculated.", "The remaining notes are on the crystal's structure and ground state.", "r²SCAN+rVV10 puts Cu's and Ag's filled d levels too high, so such a compound's gap is typically 0.6 to 1.1 eV too narrow, and can close."], "caution": "Some of these results are doubtful; see the notes after them.", "values": {"net_doping_per_cm3": [1e+18, 1e+19, 1e+20, 1e+21], "seebeck_coefficient_microvolt_per_K": {"300 K": [551, 355, 172, 50], "600 K": [645, 447, 254, 89], "900 K": [674, 496, 300, 117]}, "seebeck_coefficient_with_scattering_by_density_of_states_microvolt_per_K": {"300 K": [479, 285, 121, 27], "600 K": [584, 387, 199, 56], "900 K": [346, 438, 248, 80]}, "seebeck_coefficient_by_axis_microvolt_per_K": {"best conducting": {"300 K": [554, 357, 175, 53], "600 K": [650, 452, 259, 93], "900 K": [688, 500, 304, 120]}, "second": {"300 K": [545, 349, 164, 36], "600 K": [626, 428, 234, 77], "900 K": [647, 474, 279, 112]}, "third": {"300 K": [550, 354, 172, 50], "600 K": [651, 453, 261, 83], "900 K": [641, 501, 305, 109]}}, "conductivity_over_relaxation_time_1e18_per_ohm_m_s": {"300 K": [0.035, 0.35, 3.4, 28], "600 K": [0.032, 0.32, 3.1, 27], "900 K": [0.029, 0.29, 2.8, 24]}, "conductivity_over_relaxation_time_by_axis_1e18_per_ohm_m_s": {"best conducting": {"300 K": [0.068, 0.68, 6.7, 59], "600 K": [0.064, 0.64, 6.3, 56], "900 K": [0.059, 0.59, 5.8, 52]}, "second": {"300 K": [0.025, 0.25, 2.4, 15], "600 K": [0.02, 0.2, 2.0, 14], "900 K": [0.017, 0.17, 1.6, 12]}, "third": {"300 K": [0.012, 0.12, 1.2, 11], "600 K": [0.011, 0.11, 1.1, 9.8], "900 K": [0.011, 0.1, 1.0, 8.9]}}, "undoped_seebeck_coefficient_microvolt_per_K": {"600 K": -522, "900 K": -356}, "undoped_seebeck_coefficient_with_scattering_by_density_of_states_microvolt_per_K": {"600 K": -912, "900 K": -608}, "undoped_seebeck_coefficient_by_axis_microvolt_per_K": {"best conducting": {"600 K": -230, "900 K": -147}, "second": {"600 K": -824, "900 K": -574}, "third": {"600 K": -604, "900 K": -423}}, "undoped_conductivity_over_relaxation_time_1e18_per_ohm_m_s": {"600 K": 0.00012, "900 K": 0.0077}, "undoped_conductivity_over_relaxation_time_by_axis_1e18_per_ohm_m_s": {"best conducting": {"600 K": 0.00015, "900 K": 0.0097}, "second": {"600 K": 0.00012, "900 K": 0.0076}, "third": {"600 K": 9.7e-05, "900 K": 0.0057}}, "undoped_carriers_of_each_sign_per_cm3": {"600 K": 820000000000000.0, "900 K": 5.6e+16}, "fermi_level_below_the_valence_band_top_eV": {"300 K": [-0.09, -0.03, 0.04, 0.21], "600 K": [-0.25, -0.13, -0.01, 0.19], "900 K": [-0.44, -0.26, -0.07, 0.17]}, "conductivity_mass_in_electron_masses": {"300 K": [0.8, 0.81, 0.83, 1.0], "600 K": [0.89, 0.89, 0.91, 1.1], "900 K": [0.98, 0.99, 1.0, 1.2]}, "seebeck_mass_in_electron_masses": {"300 K": [1.6, 1.6, 1.6, 1.7], "600 K": [1.6, 1.6, 1.6, 1.6], "900 K": [1.6, 1.6, 1.6, 1.5]}, "highest_power_factor_over_relaxation_time_1e10_W_per_m_K2_s": {"300 K": 10, "600 K": 26, "900 K": 38}, "doping_at_that_power_factor_per_cm3": {"300 K": 2e+20, "600 K": 4e+20, "900 K": 5e+20}, "seebeck_coefficient_at_that_power_factor_microvolt_per_K": {"300 K": 135, "600 K": 151, "900 K": 166}, "gap_of_these_bands_eV": 1.09}, "structure": {"cell": {"a": 8.231, "b": 7.89, "c": 7.065, "beta": 124.13}, "sites": [["Ag", "4b", 0, 0.2003, 0], ["Hg", "2a", 0.4474, 0, 0.4881], ["Si", "2a", 0.9356, 0, 0.4558], ["Te", "2a", 0.3026, 0, 0.7521], ["S", "2a", 0.8252, 0, 0.6646], ["S", "4b", 0.3562, 0.2822, 0.2413]], "relaxed_in": "r²SCAN+rVV10", "starting_structure": "a calculated one from the Open Quantum Materials Database"}, "ground_state": {"method": "r²SCAN+rVV10", "program": "dft", "energy_above_hull_meV_per_atom": 68, "magnetic_order": "none"}, "notes_on_the_results": {"notes": ["The bands are r²SCAN's, corrected by a fit to HSE06's own levels at 41 k-points. Near the edges the fit misses a point that is left out of it by about 2 meV, on average.", "The bands have a gap of 1.09 eV, against a gap of 0.56 eV in r²SCAN with spin–orbit coupling.", "Within 0.3 eV of their top, the valence bands have maxima at a point near k = (0.75, 0, −0.19) (2 valleys, in one spin–orbit branch) and at a point near k = (0.75, 0, −0.19) (2 valleys, in one spin–orbit branch, 0.02 eV lower). Here k is in the reciprocal axes of the conventional cell. Valleys with a barrier of under 15 meV between them count as one. Where the coupling parts the spins, a valley that is named for a point may lie beside it.", "The undoped crystal's own electrons and holes change the coefficient by 10 μV/K or more up to 10¹⁸ per cm³ at 900 K, and the second set's often at heavier doping and lower temperature too. Those values hang on the gap, and on giving electrons and holes the same relaxation time.", "The undoped values hang on the gap, and the coefficient above all on the assumption that electrons and holes have the same relaxation time. At 600 and 900 K they hold only for a perfect crystal, since a real one's defects can outnumber so few carriers. At 600 K the coefficient can be tens of μV/K off, since the sums count no state over 18 kT from the Fermi level. At 300 K the gap is too wide for the sums to give them."]}, "run_times": {"this_property": ["r²SCAN single point, 2 runs (8 atoms): 9 s (60 k-points) and 17 s (200 k-points) on 4 vCPUs (AMD EPYC).", "r²SCAN single point with band energies (8 atoms, 128 k-points, bands at 173 k-points): 13 s on 16 vCPUs (AMD EPYC).", "r²SCAN single point with band energies (8 atoms, 128 k-points, bands at 21 k-points): 12 s on 4 vCPUs (AMD EPYC).", "r²SCAN+SOC single point with band energies, 9 runs (8 atoms, 100 k-points): from 9 s (bands at 5 k-points) to 48 s (bands at 81 k-points) on 16 vCPUs, summing to 3.2 min.", "Gaussian-process model of a hybrid's correction to the bands, 3 runs: 2 s each on 4 vCPUs (AMD EPYC), summing to 6 s.", "HSE06+SOC single point with band energies, 2 runs (8 atoms, 3×3×3 k-mesh, light settings): 83 s (bands at 13 k-points) and 3.6 min (bands at 18 k-points) on 16 vCPUs.", "BoltzTraP2, band interpolation and Boltzmann transport (8 atoms, 8 bands, 378 irreducible k-points): 25 s on 4 vCPUs (AMD EPYC).", "BoltzTraP2, band interpolation and search for valleys (8 atoms, 8 bands, 378 irreducible k-points): 21 s on 4 vCPUs (AMD EPYC).", "Together these used 2.4 vCPU-hours."]}}